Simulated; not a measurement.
{"formula": "KMnO4", "space_group": "Pnma", "property": "surface energy and band edges", "of": {"face": "(0 0 1)", "termination": "O, with O at 0.47 Å and K at 0.87 Å beneath it as cut"}, "method": {"name": "r²SCAN on a slab, with HSE06 for the band edges that are marked so", "program": "dft", "known_error": "In our tests on ten faces, ionisation energies were on average 0.4 eV off in HSE06 and 0.8 in r²SCAN, and up to 1.1 and 1.7 too low (MgO), and seven faces' affinities 0.3 and 0.4 eV off on average, and up to 0.9 and 1.2; the surface energy is untested."}, "notes": ["The cut breaks 15.7 K–O (2.76 to 2.97 Å) bonds per nm², for the two new faces together.", "The slab is bare and stoichiometric. A learned potential (PET-OMat) chose its cut and starting positions, from which r²SCAN relaxed it, with its middle held. A reconstruction may have been missed.", "The remaining notes are on the crystal's structure and ground state.", "The gap in r²SCAN is typically 20 to 30% too narrow, by our tests."], "values": {"surface_energy_J_per_m2": 0.16, "ionisation_energy_eV": 7.84, "electron_affinity_eV": 5.59, "ionisation_energy_hse06_eV": 8.57, "electron_affinity_hse06_eV": 5.25, "gap_at_face_eV": 2.26, "tensile_surface_stress_averaged_over_directions_N_per_m": 0.3, "outer_atoms_move_out_from_slab_middle_A": {"O": -0.04}}, "structure": {"cell": {"a": 9.041, "b": 5.645, "c": 7.362}, "sites": [["K", "4c", 0.1817, 0.25, 0.1571], ["Mn", "4c", 0.0625, 0.25, 0.6925], ["O", "4c", 0.1869, 0.25, 0.5394], ["O", "4c", 0.4025, 0.25, 0.8973], ["O", "8d", 0.081, 0.0192, 0.8164]], "relaxed_in": "r²SCAN", "starting_structure": "a measured one from the Crystallography Open Database", "slab": {"atoms": 72, "thickness_A": 22.1, "surface_cell": {"a": 5.65, "b": 9.04, "gamma": 90.0}}}, "ground_state": {"method": "r²SCAN", "program": "dft", "energy_above_hull_meV_per_atom": 25, "magnetic_order": "none"}, "run_times": {"this_property": ["The learned potential PET-OMat, first guess at the structure, which DFT may not use (24 atoms): 16 s on 4 vCPUs (AMD EPYC).", "The learned potential PET-OMat, screening and relaxations of candidate slabs, 3 runs (at most 128 atoms): from 3.4 min (1 face) to 14 min (12 faces) on 16 vCPUs, summing to 21 min.", "r²SCAN relaxation in a fixed cell, 8 runs (cell with vacuum): from 13 s (48 atoms, 9 k-points, 6 steps) to 2.2 min (120 atoms, 6 k-points, 6 steps) on 16 vCPUs, summing to 5.0 min.", "r²SCAN single point, 10 runs (cell with vacuum): from 6 s (48 atoms, 6 k-points) to 33 s (120 atoms, 6 k-points) on 16 vCPUs, summing to 3.1 min.", "r²SCAN single point, 5 runs: from 17 s (24 atoms, 48 k-points) to 58 s (48 atoms, 6 k-points, cell with vacuum) on 4 vCPUs (Intel Xeon), summing to 2.4 min.", "r²SCAN single point with band energies, 4 runs (cell with vacuum): from 33 s (72 atoms, 12 k-points, bands at 18 k-points) to 76 s (120 atoms, 6 k-points, bands at 14 k-points) on 16 vCPUs, summing to 3.4 min.", "r²SCAN single point with band energies, 2 runs (24 atoms, bands at 1 k-point): 12 s (24 k-points) and 14 s (36 k-points) on 4 vCPUs (Intel Xeon).", "HSE06 single point with band energies (24 atoms, 36 k-points, bands at 4 k-points): 22 s on 16 vCPUs (AMD EPYC).", "HSE06 single point, 4 runs (cell with vacuum): from 37 s (48 atoms, 6 k-points) to 79 s (72 atoms, 2 k-points) on 16 vCPUs, summing to 3.8 min.", "Together these used 10 vCPU-hours.", "These runs were for 4 cuts of its faces together."]}}